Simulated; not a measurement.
{"formula": "AgHBr", "space_group": "Fmmm", "property": "orbital make-up of the electronic states", "method": {"name": "r²SCAN+rVV10, with Löwdin's projections of the states", "program": "our DFT code", "known_error": "In our tests on 61 crystals, our DFT code and VASP agreed within 0.05 eV on a centre and 1 point on a share nine times in ten, but another choice of orbitals often changes a share by 10 to 60% of itself, and typically moves a centre by 0.1 eV, or by 0.3 for an early metal's d and 0.7 for a metal's p."}, "notes": ["Our DFT code projects the states on free atoms' orbitals, made orthogonal by Löwdin's method, and our own script averages over energy, so counts and shares are approximate.", "A shell's centre is the mean energy of the middle 80% of its filled states, over all its element's atoms, and its marks are the means around their 10% and 90% points. Its count includes its share of the bonds, so a formally empty shell has one too.", "Energies are from the valence-band top, and states are counted down to −12 eV, or −17 for Br 4p. A shell may have gaps between its marks, so its centre is a mean and needn't be a level. Weight in a distant band can pull a mark far out, and the centre too.", "The shares of the highest filled and the lowest empty state are means over any states that are degenerate with them. Those within 0.3 eV can differ, since a flatter band nearby can outweigh that state.", "These states are calculated without spin–orbit coupling, which would split Br 4p.", "The remaining notes are on the crystal's structure and ground state.", "r²SCAN+rVV10 puts Cu's and Ag's filled d levels too high, so such a compound's gap is typically 1 to 2 eV too narrow, and can close."], "caution": "Some of these results are doubtful; see the notes after them.", "structure": {"cell": {"a": 5.974, "b": 6.001, "c": 14.435}, "sites": [["Ag", "8f", 0.25, 0.25, 0.25], ["H", "8g", 0.0624, 0, 0], ["Br", "8i", 0, 0, 0.3717]], "relaxed_in": "r²SCAN+rVV10", "starting_structure": "a calculated one from the Open Quantum Materials Database"}, "values": {"filled_shells": {"Ag 4d": {"electrons_per_atom": 9.9, "centre_eV": -2.59, "lower_mark_eV": -3.9, "upper_mark_eV": -0.8}, "H 1s": {"electrons_per_atom": 1.0, "centre_eV": -4.43, "lower_mark_eV": -4.8, "upper_mark_eV": -3.5}, "Br 4p": {"electrons_per_atom": 5.5, "centre_eV": -2.27, "lower_mark_eV": -4.1, "upper_mark_eV": -0.3}}, "shares_within_0.3_eV_of_the_valence_band_top_percent": {"Br 4p": 66, "Ag 4d": 34, "the rest": 1}, "shares_within_0.3_eV_of_the_conduction_band_bottom_percent": {"Br 4p": 31, "H 1s": 1, "Ag 4d": 1, "the rest": 68}, "shares_of_the_highest_filled_state_percent": {"Br 4p": 69, "Ag 4d": 31}, "shares_of_the_lowest_empty_state_percent": {"Br 4p": 29, "H 1s": 1, "Ag 4d": 1, "the rest": 69}}, "ground_state": {"method": "r²SCAN+rVV10", "program": "our DFT code", "energy_above_hull_meV_per_atom": 59, "magnetic_order": "none"}, "notes_on_the_results": {"notes": ["The rest of the states lies in shells that aren't named, such as most elements' outer s, or in no orbital, as between the atoms. At the conduction-band bottom it is so large that the named shells are a poor description. Most metals' empty p shells aren't projected on, so their neighbours' counts and shares take in part of that weight."]}, "run_times": {"this_property": ["Our DFT code, r²SCAN+rVV10 single point with density of states (6 atoms, 6×6×6 k-mesh, 14×14×14 k-mesh for the density of states): 18 s on 16 vCPUs (Intel Xeon)."]}}